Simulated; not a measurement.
{"material": "amorphous Ni₈₀Pd₂₀", "nominal_atomic_percent": {"Ni": 80.0, "Pd": 20.0}, "how_its_cells_were_made": "The learned potential PET-MAD-S 1.6 cooled 6 melts of about 100 atoms (starting temperature 1400 to 1600 K) at 38 to 110 K/ps, with its pressure corrected to DFT's, to 45% of their starting temperature, and then to 300 K in a few ps. VASP, in r²SCAN at one k-point, with collinear spin from a ferromagnetic start, then relaxed each glass's atoms and volume at 0 K. So fast a quench leaves more disorder than a real glass has, and the composition may really crystallise or unmix.", "cell": "Number 1 of 3. One cell's values scatter about the glass's.", "atoms_in_the_cell": {"Ni": 80, "Pd": 20}, "structure": {"method": "A learned potential's quench, relaxed in r²SCAN by VASP.", "cubic_cell_side_angstrom": 10.548, "positions_angstrom": {"Ni": [[9.96, 2.25, 2.56], [9.84, 2.21, 8.78], [6.52, 9.16, 5.49], [8.91, 4.34, 1.32], [5.45, 2.79, 2.77], [9.25, 8.1, 8.51], [3.93, 3.75, 0.98], [3.82, 2.49, 4.74], [6.82, 10.29, 1.38], [3.27, 7.0, 6.12], [9.37, 10.5, 1.91], [4.43, 10.16, 0.99], [3.14, 1.66, 10.49], [10.42, 4.41, 5.73], [6.5, 4.06, 1.05], [9.05, 9.25, 5.76], [9.54, 0.59, 4.31], [8.63, 3.4, 7.05], [2.64, 9.62, 6.95], [8.12, 9.31, 10.18], [2.61, 7.55, 8.26], [7.59, 1.56, 2.96], [3.2, 9.42, 2.9], [7.91, 0.91, 9.0], [7.74, 9.8, 3.62], [0.73, 4.13, 7.98], [6.1, 5.75, 9.92], [7.5, 9.68, 7.54], [6.55, 2.12, 7.53], [0.6, 6.49, 9.08], [0.45, 8.34, 6.96], [9.65, 6.65, 2.9], [4.95, 8.76, 7.37], [3.93, 7.86, 1.41], [7.84, 7.4, 4.24], [5.65, 6.98, 5.66], [8.19, 8.31, 1.89], [4.47, 7.99, 9.7], [2.57, 1.53, 6.68], [9.98, 4.31, 9.83], [9.95, 4.45, 3.47], [2.84, 0.28, 4.72], [8.89, 2.76, 4.81], [1.41, 0.82, 8.64], [4.28, 5.01, 5.57], [2.97, 5.11, 7.93], [5.11, 5.86, 1.64], [4.4, 3.19, 7.0], [2.74, 5.84, 1.71], [1.9, 4.42, 10.18], [6.77, 7.69, 8.72], [8.15, 5.19, 5.18], [1.02, 10.53, 3.15], [1.17, 6.14, 6.74], [4.86, 3.77, 9.26], [0.69, 10.55, 5.85], [2.22, 3.87, 6.04], [8.72, 1.13, 6.67], [9.93, 10.28, 7.89], [1.01, 9.06, 9.09], [2.61, 2.87, 8.59], [10.05, 0.16, 10.17], [7.8, 7.4, 6.61], [3.77, 6.85, 3.73], [4.44, 1.39, 8.56], [5.94, 5.5, 3.87], [7.6, 3.92, 3.17], [9.93, 6.87, 5.28], [1.5, 7.82, 2.38], [0.27, 2.19, 6.69], [7.13, 0.91, 5.18], [3.79, 4.42, 3.33], [4.19, 8.9, 5.05], [3.27, 9.93, 9.23], [3.76, 5.81, 10.09], [7.43, 6.08, 2.11], [2.14, 7.57, 0.03], [4.81, 6.47, 7.93], [9.97, 8.83, 3.57], [6.28, 7.9, 0.6]], "Pd": [[3.11, 1.56, 2.43], [5.29, 0.33, 3.5], [9.22, 5.7, 7.69], [1.82, 10.15, 0.8], [1.67, 8.41, 4.78], [7.56, 3.67, 9.34], [6.53, 4.97, 7.23], [1.55, 5.69, 4.17], [4.91, 0.54, 6.29], [6.23, 3.24, 5.16], [5.66, 1.83, 0.33], [8.46, 6.46, 10.33], [0.37, 5.83, 1.02], [5.79, 8.19, 3.08], [5.85, 10.08, 9.44], [0.71, 2.22, 0.29], [10.29, 8.38, 0.61], [1.14, 2.25, 4.4], [1.54, 3.74, 2.23], [8.41, 1.94, 0.64]]}}, "density": {"method": "The volume that VASP's r²SCAN gave after the learned potential's quench.", "known_error": "Against 31 measured amorphous metals it was 3% high on average, and its root-mean-square error in a change was 9%.", "g_per_cm3": 9.66}}